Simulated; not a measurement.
{"formula": "Ti2NbCo3", "space_group": "Imma", "property": "magnetic ordering temperature, exchange couplings and magnons", "method": {"name": "r²SCAN linear response, with a classical Monte Carlo", "program": "The DFT code and UppASD 6.0.2"}, "notes": ["The spins are turned slightly, with all the electrons free to relax, and the energy is mapped on E = −Σ J e·e over pairs of unit vectors, so a positive J favours parallel spins.", "The Curie–Weiss temperature is much rougher than an ordering temperature, and can have the wrong sign where couplings compete.", "A coupling's neighbours are the number of such pairs that an atom of its first site has, on average.", "An element's sites are numbered as they come in the structure.", "The remaining notes are on the crystal's structure and ground state.", "r²SCAN puts the magnetic metals Cr, Fe and Co too low in energy beside many of their compounds, so one that has been made can seem unstable, most of all where that element is among its competing phases.", "r²SCAN can give a metal moments that are too large, or that the real one lacks, and can choose the wrong order."], "caution": "Some of these results are doubtful; see the notes after them.", "values": {"curie_temperature_K": 517, "mean_field_temperature_K": 626, "curie_weiss_temperature_K": 621, "model_keeps_the_order": true, "magnon_bandwidth_meV": 420, "spin_wave_stiffness_meV_Å2": 646, "exchange_stiffness_pJ_per_m": 12, "mean_spins_with_what_they_induce_μB": {"Co1": 1.17, "Co2": 1.33}, "chief_couplings": [{"pair": "Co2–Co2", "distance_Å": 2.89, "neighbours": 1, "J_meV": 22.8}, {"pair": "Co2–Co2", "distance_Å": 3.07, "neighbours": 2, "J_meV": 15.0}, {"pair": "Co2–Co2", "distance_Å": 3.18, "neighbours": 1, "J_meV": 9.1}, {"pair": "Co2–Co2", "distance_Å": 4.19, "neighbours": 1, "J_meV": -2.4}, {"pair": "Co2–Co2", "distance_Å": 4.41, "neighbours": 2, "J_meV": 7.8}, {"pair": "Co1–Co2", "distance_Å": 2.99, "neighbours": 4, "J_meV": 18.8}, {"pair": "Co1–Co2", "distance_Å": 4.31, "neighbours": 2, "J_meV": 3.6}, {"pair": "Co1–Co2", "distance_Å": 4.31, "neighbours": 4, "J_meV": 2.7}, {"pair": "Co1–Co2", "distance_Å": 5.3, "neighbours": 2, "J_meV": 5.1}, {"pair": "Co1–Co1", "distance_Å": 3.03, "neighbours": 2, "J_meV": 21.4}]}, "structure": {"cell": {"a": 4.26, "b": 6.068, "c": 12.791}, "sites": [["Ti", "4e", 0, 0.25, 0.1662], ["Ti", "4e", 0, 0.25, 0.5016], ["Nb", "4e", 0, 0.25, 0.8308], ["Co", "4a", 0, 0, 0], ["Co", "8h", 0, 0.0116, 0.3362]], "relaxed_in": "r²SCAN", "starting_structure": "a calculated one from the Alexandria database"}, "ground_state": {"method": "r²SCAN", "program": "dft", "energy_above_hull_meV_per_atom": 10, "magnetic_order": "ferromagnetic"}, "notes_on_the_results": {"notes": ["In this calculation it is a metal. The moments on Ti1 (0.28 μB), Ti2 (0.37 μB) and Nb (0.26 μB) count as induced, and not as spins. Induced moments are by Hirshfeld's partitioning.", "All of one atom's couplings add up to: Co1 +168, Co2 +159 meV. The model fades them out between 12 and 24 Å, and each sum is of the faded ones, though the chief couplings are given whole.", "In the model this order is stable against every small turn, so no spiral, canting or other order lies lower.", "Pairs with the small moments of Co1 carry 59% of the couplings. Such moments change their size as they turn, which the model leaves out, so the temperatures are rough.", "The magnons are from linear spin-wave theory without anisotropy. Their stiffness is the geometric mean of three principal values that run from 470 to 760 meV Å². The higher magnons would be broadened by the electrons' spin flips.", "The response is on a k-mesh of 576 points, with a smearing of 0.1 eV.", "A metal's distant couplings converge slowly. In our test on 142 metals of up to 16 atoms, by the force theorem, a k-mesh 1.5 times as fine, with the couplings faded out by 36 Å, changed the mean-field temperature by a median 1%. It changed those stiffnesses and magnon speeds that we would give as values by a median 3%, and one in ten by over 14%, and it reversed the order's stability against small turns in 9 of the metals."]}, "run_times": {"this_property": ["r²SCAN single point (12 atoms, 120 k-points, spin-polarised, light settings): 17 s on 4 vCPUs (AMD EPYC).", "r²SCAN single point with exchange couplings (12 atoms, 576 k-points, spin-polarised): 11 min on 16 vCPUs (Intel Xeon).", "UppASD, classical Heisenberg Monte Carlo temperature scan with the model's ground state and spin waves (6 spins and 6,306 couplings per cell, supercells of some thousands of spins): 8.0 min on 4 vCPUs (AMD EPYC).", "Together these used 3.5 vCPU-hours."]}}